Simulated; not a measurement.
{"formula": "LuCo3", "space_group": "R-3m", "property": "relaxed structure and ground state", "method": {"name": "vdW-DF-cx", "program": "VASP 6.6.1", "in_general": "The crystal is relaxed with density functional theory in VASP, a plane-wave PAW code, using vdW-DF-cx, a nonlocal van der Waals functional, with spin. DFT starts from a learned potential's guess (PET-MAD or PET-OMat) where that lies near the starting structure, and from the starting structure too where the guess goes far. A few collinear magnetic orders are tried wherever a moment survives, and the relaxation keeps the starting symmetry unless such an order lowers it. All this is at 0 K, for perfectly ordered crystals, without zero-point energy, spin–orbit coupling or a Hubbard U. VASP gives the energies, forces and stresses, and our own optimiser moves the atoms and the cell, with the stress corrected for the finite cutoff.", "caveats": ["This functional's exchange is a GGA's, which makes a magnetic insulator's gap far too narrow, or closes it. In our test rev-vdW-DF2 gave NiCl₂ 1.0 eV, where HSE06 gave 4.2."]}, "notes": ["This functional's exchange is a GGA's, which makes a magnetic insulator's gap far too narrow, or closes it. In our test rev-vdW-DF2 gave NiCl₂ 1.0 eV, where HSE06 gave 4.2."], "values": {"volume_Å3_per_atom": 13.46, "density_g_per_cm3": 10.85, "formation_energy_eV_per_atom": -0.224, "band_gap_eV": 0.0, "magnetic_order": "ferromagnetic", "net_spin_moment_μB_per_formula_unit": 3.57, "largest_atomic_spin_moment_μB": 1.48}, "structure": {"cell": {"a": 4.851, "c": 23.777}, "sites": [["Lu", "3a", 0, 0, 0], ["Lu", "6c", 0, 0, 0.1401], ["Co", "3b", 0, 0, 0.5], ["Co", "6c", 0, 0, 0.335], ["Co", "18h", 0.1647, 0.8353, 0.2512]], "relaxed_in": "vdW-DF-cx", "starting_structure": "a calculated one from the Materials Project", "before_relaxation": {"space_group": "R-3m", "cell": {"a": 4.92, "c": 24.166}, "sites": [["Lu", "3a", 0, 0, 0], ["Lu", "6c", 0, 0, 0.1397], ["Co", "3b", 0, 0, 0.5], ["Co", "6c", 0, 0, 0.3346], ["Co", "18h", 0.1652, 0.8348, 0.2514]]}}, "notes_on_the_results": {"notes": ["Relaxed LuCo₃: space group R-3m, 12 atoms in the primitive cell, 13.46 Å³ per atom, 10.85 g/cm³", "Neighbours: Lu1 has 18 Co (6 at 2.80 and 12 at 3.11 Å) and 2 Lu at 3.33 Å. Lu2 has 12 Co (6 at 2.79, 3 at 2.87 and 3 at 2.98 Å) and 4 Lu (3 at 3.07 and 1 at 3.33 Å). Co1 has 6 Co at 2.46 Å and 6 Lu at 2.87 Å [icosahedron]. Co2 has 9 Co (3 at 2.38, 3 at 2.43 and 3 at 2.80 Å) and 3 Lu at 2.80 Å. Co3 has 7 Co at 2.38 to 2.46 Å and 5 Lu (2 at 2.79, 1 at 2.98 and 2 at 3.11 Å) [icosahedron].", "Formation energy: −0.224 eV per atom, from hcp Lu (space group P6_3/mmc) and ferromagnetic hcp Co (space group P6_3/mmc).", "Magnetism: ferromagnetic, with a net moment of 3.57 μB per formula unit (μ₀M = 0.773 T). The moments within atomic spheres, whose radii are about 0.4 of each atom's shortest bond and so grow with it, are Lu1 −0.12, Lu2 −0.15, Co1 1.25, Co2 1.48, Co3 1.31 μB.", "This is the lowest state found from 15 collinear starts. On the structure relaxed from parallel spins, rougher runs with fewer k-points give the states these energies in meV per Co, by the share of pairs that are opposed: parallel, 0; none of Co2–Co3 at 2.38 Å, none of Co3–Co3 at 2.40 Å and all of Co2–Co3 at 2.43 Å (0.9 to 1.2 μB on Co), +38; none of Co2–Co3 at 2.38 Å, 2/3 of Co3–Co3 at 2.40 Å and 2/3 of Co2–Co3 at 2.43 Å (0.5 to 1.1 μB on Co), +48; all of Co2–Co3 at 2.38 Å, none of Co3–Co3 at 2.40 Å and all of Co2–Co3 at 2.43 Å (0.4 to 0.9 μB on Co), +62. With each relaxed and with the full k-points, the best other state lies 34 meV per Co higher. The list leaves out further states, from +63 up.", "Band gap (vdW-DF-cx): none, so it is a metal. The density of states at the Fermi level, averaged over about 0.1 eV, is 1.22 per eV per atom. Its spin polarisation is 69%, in favour of the minority spin."]}, "run_times": {"this_calculation": ["VASP, vdW-DF-cx single point, 13 runs (12 atoms): from 2.3 min (196 k-points, light settings) to 99 min (196 k-points, spin-polarised, light settings) on 16 vCPUs, summing to 8.4 h.", "VASP, vdW-DF-cx single point, 8 runs (24 atoms, spin-polarised): from 11 min (98 k-points, light settings) to 2.4 h (100 k-points, light settings) on 32 vCPUs, summing to 7.9 h.", "The learned potential PET-OMat, finite-difference Hessian to precondition DFT's relaxation, 5 runs: from 11 s (12 atoms) to 15 s (24 atoms) on 4 vCPUs (AMD EPYC), summing to 68 s.", "VASP, vdW-DF-cx relaxation, 2 runs (12 atoms, spin-polarised): 14 min (108 k-points, 4 steps) and 15 min (256 k-points, 3 steps) on 16 vCPUs.", "VASP, vdW-DF-cx relaxation, 3 runs (24 atoms, spin-polarised): from 67 min (100 k-points, 6 steps) to 4.2 h (54 k-points, 7 steps) on 32 vCPUs, summing to 8.0 h.", "VASP, vdW-DF-cx single point with band energies (12 atoms, 256 k-points, bands at 98 k-points, spin-polarised): 15 min on 16 vCPUs (AMD EPYC).", "Together these used 655 vCPU-hours."]}}